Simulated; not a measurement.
{"formula": "Ta5Nb", "space_group": "Cmmm", "property": "relaxed structure and formation energy", "method": {"name": "r²SCAN", "program": "dft", "known_error": "On alloys and other crystals with few anions or none in our tests, it missed measured formation enthalpies by 0.05 eV per atom and volumes by 1.5% on average. Its competing phases and elements may have used any of our builds. Put on one zero, their energies agreed within 0.13 meV per atom in nine of ten, but about one magnetic run in fifty ended in another state."}, "notes": ["A learned potential took the relaxation's first steps, and DFT finished it. No distortion of lower symmetry was looked for, except any that an order of spins or orbitals brings, so the crystal may be unstable against one.", "The values with spin–orbit coupling rest on a further run, with no atom moved. All the others leave it out.", "The hull is built from a list of measured and predicted phases of these elements, in the same method. Most of those were relaxed by a learned potential and then loosely by DFT, which in a few left the potential's cell as it was.", "In our tests the cohesive energies of 22 transition metals missed by 0.4 eV per atom on average, and a compound carries its elements' errors in proportion.", "The states at the Fermi level are averaged over about 0.1 eV.", "A label such as Ta1 counts that element's sites, in the structure's order.", "The formation energy is relative to bcc Ta and bcc Nb."], "values": {"formation_energy_eV_per_atom": 0.001, "energy_above_hull_meV_per_atom": 10, "cohesive_energy_eV_per_atom": 7.7, "band_gap_eV": 0.0, "states_at_fermi_level_per_eV_per_atom": 1.28, "unenhanced_sommerfeld_coefficient_mJ_per_K2_per_mol_of_atoms": 3.02, "density_g_per_cm3": 15.29, "volume_Å3_per_atom": 18.05, "magnetic_order": "none", "formation_energy_with_spin_orbit_eV_per_atom": -0.001, "band_gap_with_spin_orbit_eV": 0.0, "states_at_fermi_level_with_spin_orbit_per_eV_per_atom": 1.31, "dimensions_of_bonding": 3, "is_polar": false, "nearest_neighbours_Å": {"Ta–Nb": 2.85, "Ta–Ta": 2.85}, "neighbours": {"Ta1": "10 Ta (4 at 2.85, 4 at 2.86 and 2 at 3.30 Å) and 4 Nb at 3.31 Å", "Ta2": "12 Ta (6 at 2.85 to 2.87 and 6 at 3.30 to 3.31 Å) and 2 Nb at 2.87 Å", "Ta3": "3 Nb (2 at 2.85 and 1 at 3.32 Å) and 11 Ta (6 at 2.85 to 2.88 and 5 at 3.27 to 3.31 Å)", "Nb": "14 Ta (8 at 2.85 to 2.87 and 6 at 3.31 to 3.32 Å)"}, "lowest_mixture_of_other_formulas": [{"formula": "Ta", "space_group": "P-42_1m", "share_of_atoms": 0.722, "formation_energy_eV_per_atom": -0.01, "lies_below_the_elements_reference": true, "structure_is_from": "the Materials Project"}, {"formula": "Ta2Nb3", "space_group": "C2/m", "share_of_atoms": 0.278, "formation_energy_eV_per_atom": -0.005, "structure_is_by_analogy": true}], "energy_above_that_mixture_meV_per_atom": 10}, "structure": {"cell": {"a": 4.671, "b": 9.904, "c": 4.683}, "sites": [["Ta", "2a", 0, 0, 0], ["Ta", "4i", 0, 0.3329, 0], ["Ta", "4j", 0, 0.1649, 0.5], ["Nb", "2c", 0.5, 0, 0.5]], "relaxed_in": "r²SCAN", "before_relaxation": {"source": "a calculated one from the Alexandria database", "space_group": "Cmmm", "cell": {"a": 4.696, "b": 9.98, "c": 4.671}, "sites": [["Ta", "2a", 0, 0, 0], ["Ta", "4i", 0, 0.333, 0], ["Ta", "4j", 0, 0.1654, 0.5], ["Nb", "2c", 0.5, 0, 0.5]]}}, "notes_on_the_results": {"notes": ["No lower state came from starting with parallel or opposed spins."]}, "run_times": {"relaxation_and_ground_state": ["The learned potential PET-MAD, first guess at the structure, which DFT may not use (6 atoms): 11 s on 4 vCPUs (AMD EPYC).", "r²SCAN single point, 17 runs: from 8 s (6 atoms, 96 k-points, spin-polarised) to 27 s (12 atoms, 144 k-points, spin-polarised, light settings) on 4 vCPUs (AMD EPYC), summing to 4.3 min.", "r²SCAN relaxation (6 atoms, 360 k-points, 5 steps): 13 s on 4 vCPUs (AMD EPYC).", "r²SCAN relaxation (6 atoms, 864 k-points, 4 steps): 9 s on 16 vCPUs (AMD EPYC).", "r²SCAN single point with band energies (6 atoms, 400 k-points, bands at 342 k-points): 11 s on 16 vCPUs (AMD EPYC).", "r²SCAN single point with density of states (6 atoms, 162 k-points, 1,296-point k-mesh for the density of states): 12 s on 4 vCPUs (AMD EPYC).", "r²SCAN+SOC single point with density of states (6 atoms, 162 k-points, 1,296-point k-mesh for the density of states): 17 s on 16 vCPUs (AMD EPYC).", "Together these used 30 vCPU-minutes."]}}